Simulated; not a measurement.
{"formula": "B6O", "space_group": "R-3m", "property": "point defect", "of": {"defect": "F on O's site"}, "method": {"name": "HSE06 supercell at one k-point, with the atoms held where r²SCAN left them after a search in PBEsol, and corrected for its size", "program": "VASP 6.6.1, with our DFT code for the band gap and the permittivities, and pydefect 0.10.1 for the correction", "known_error": "Twenty donors' levels were 0.13 eV from measured ones on average, but the eight deeper than 0.1 eV were 0.3 off and the worst 1.2."}, "notes": ["Charges from +1 to −1 were calculated, in a supercell of 112 atoms whose images lie 10.3 Å apart. There, at one mean-value k-point, away from Γ, VASP relaxed ten defect structures with PBEsol, and then, with r²SCAN, the best at each charge that the defect held. A relaxation stops, often at its first step in the second functional, once it is predicted to gain under 4 meV more in the first or 8 meV in the second, and that gain is counted. One that runs out of steps may have up to 50 meV left. The size correction (after Kumagai and Oba) uses a static permittivity of 6.2 to 6.3 by axis.", "Only the nearest neighbours are listed, so longer bonds may be left out.", "The remaining notes are on the crystal's structure and ground state.", "The gap in r²SCAN is typically 20 to 30% too narrow, by our tests."], "caution": "Some of these results are doubtful; see the notes after them.", "structure": {"cell": {"a": 5.372, "c": 12.28}, "sites": [["B", "18h", 0.1105, 0.8895, 0.3875], ["B", "18h", 0.1581, 0.8419, 0.1404], ["O", "6c", 0, 0, 0.1218]], "relaxed_in": "r²SCAN", "starting_structure": "a measured one from the Crystallography Open Database"}, "values": {"host_band_gap_eV": 2.81, "stable_charges": [1, 0, -1], "transition_levels": [{"charges": "+1/0", "above_valence_band_eV": 2.5, "below_conduction_band_eV": 0.31}, {"charges": "0/-1", "above_valence_band_eV": 2.64, "below_conduction_band_eV": 0.17}]}, "ground_state": {"method": "r²SCAN", "program": "our DFT code", "energy_above_hull_meV_per_atom": 0, "magnetic_order": "none"}, "notes_on_the_results": {"notes": ["VASP then ran HSE06 on three of the defect's structures and on the perfect cell, with the atoms held. Those are the states that were stable in r²SCAN or might become so, and the hybrid hasn't tested any other charge. The valence-band top is the perfect cell's highest level, moved by r²SCAN's step from its k-point to the true top, and the gap of 2.8 eV is HSE06's by our DFT code.", "As the Fermi level rises through the gap, the defect's charge goes from +1 to 0, then −1. (+1/0) lies 2.50 eV above the valence-band top and 0.31 eV below the conduction-band bottom. (0/−1) lies 2.64 eV above the valence-band top and 0.17 eV below the conduction-band bottom.", "Counting from the valence-band top, the study from r²SCAN's energies, in the same gap, has (+1/0) at 2.40 eV; (0/−1) at 2.73 eV.", "At a charge of +1, it has 3 B at 1.61 to 1.64 Å, where O had 3 B at 1.49 Å. At a charge of 0, with one unpaired electron and 31% of the atoms' spin on one B, it has 3 B at 1.57 to 1.82 Å, where O had 3 B at 1.49 Å. At a charge of −1, it has 1 B at 1.40 Å, where O had 3 B at 1.49 Å (of which 2 B are now 2.17 Å away), and lies 1.1 Å off the site.", "At a charge of −1 the extra electrons spread widely from each of the search's usual starting structures that settled in PBEsol, whose conduction band lies too low. So three distorted starting structures were relaxed again at a k-point where that band lies 0.77 eV higher. The lowest structure that kept those electrons localised was relaxed in r²SCAN at the usual k-point, and kept them there too.", "The charge 0 is stable by only 0.07 eV, which is within this method's error, so it may not be stable at all. HSE06 often makes so wide a gap too narrow, by a few tenths of an eV or, in the widest, by over 2 eV, so levels may lie further from one edge or both than is given, and one just inside the true gap may be missed."]}, "run_times": {"this_property": ["Our DFT code, r²SCAN single point (14 atoms, 108 k-points): 3 s on 4 vCPUs (AMD EPYC 9R45).", "Our DFT code, HSE06 single point with band energies (14 atoms, 108 k-points, bands at 2 k-points): 18 s on 16 vCPUs (AMD EPYC).", "Our DFT code, r²SCAN single point with band energies (14 atoms, 6×6×6 k-mesh, bands at 4 k-points): 3 s on 4 vCPUs (AMD EPYC 9R45).", "Our DFT code, r²SCAN DFPT Γ-point phonons, permittivity and Born charges with their ground state (14 atoms, 175 k-points, further k-points of its own for the field's response): 12 s on 16 vCPUs (AMD EPYC).", "pydefect, finite-size charge corrections, 12 runs: 2 s each on 4 vCPUs (AMD EPYC), summing to 24 s.", "Its runs, timed or not, include those on the perfect crystal, and the semilocal search for the defect's structures."]}}